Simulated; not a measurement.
{"reaction": "[Au(CH₄N₂S)(H₂O)]⁺ + CH₄N₂S ⇌ [Au(CH₄N₂S)₂]⁺ + H₂O", "what": "Binding of CH₄N₂S, to give Au(I) with 2 × thiourea, at a net charge of +1", "ligand": {"name": "thiourea", "as_a_neutral_molecule": "CH₄N₂S", "SMILES_without_its_movable_protons,_and_with_its_donors_numbered": "NC(N)=[S:1]"}, "about": "An equilibrium in water at 25 °C and infinite dilution, of the sort that decides what wet etches, cleans and polishes dissolve and keep in solution. A complex here has one central atom, and is given in its lowest form found, with whatever number of bound waters that has. Ions and ligands are crossed to fill series, so many of these species would really precipitate, polymerise or react further, or form too slowly to be seen, and none of that is considered.", "series": ["Binding of CH₄N₂S, to give M(I) with 2 × thiourea, at a net charge of +1", "Binding of L, with a charge of 0, to give Au(I) with 2 × L, at a net charge of +1", "Binding of CH₄N₂S, to give Au(I) with n × thiourea, at a net charge of +1"], "method": {"solvent": "There are two models of the water, both inside a continuum. The fuller one gives each solute 12 explicit outer waters, beyond any that are bound to its centre. The other has no outer waters. The continuum has no hydrogen bonds, and hydrates small or highly charged ions too weakly, so without outer waters a reaction that neutralises charge is often too favourable by many powers of ten.", "structures": "The learned potential OrbMol-v2, with a cheap continuum and corrections from DFT, searched the number of bound waters, the donors, the protons' places, the shape and the conformation. The lowest forms were then relaxed in B3LYP-D4 by PySCF, in C-PCM water with SMD's radii, with def2-SVP on H to F, def2-TZVP on heavier atoms (less the main groups' f functions), and diffuse functions on N, chalcogens and halogens. They were ranked by their free energy in ωB97M-V, the main method, less 8 kJ/mol for each bound water, which is our estimate of its gain from outer waters. The lowest was given outer waters, as were any close second and any likely form with one or two more bound waters, which may last only among outer ones. The lowest of those was then taken, by that method and the potential's vibrations, or by DFT's own where those were in doubt. It's used in every method. The model with no outer waters uses the form from which that cluster was begun, which needn't be its own lowest. Except under its clusters, a species is described below as it is with no outer waters.", "outer_waters": "The learned potential searched about 250 arrangements of the outer waters on that form, and B3LYP-D4 relaxed the whole of the likeliest cluster in which the solute keeps its protons and ligands. Its vibrations are from one-sided differences of DFT's forces, less the potential's estimate of their anharmonic error. A solute X has the chemical potential of X(H₂O)₁₂, less that of (H₂O)₁₂ at a twelfth of the liquid's concentration. One minimum so stands for the liquid's many arrangements. Bound waters may come off as it relaxes, which leaves more than 12 outer ones, and those further ones are subtracted at water's own chemical potential. The solute's conformation isn't searched again among the waters, so it may keep an inner hydrogen bond that they would really open. A free ligand, or an ion with only water's ligands, usually has the mean of two or three independent searches. Any CCSD(T) value with outer waters is ωB97M-V's, plus what CCSD(T) changes in the reaction without them, in which each proton is for this counted as H₃O⁺ less H₂O. There is none if a species has another form among the waters.", "free_energies": "All methods share the terms for nuclear motion: a rigid rotor with B3LYP-D4's unscaled harmonic vibrations, from differences of its forces, with Grimme's free-rotor entropy for modes under about 100 cm⁻¹. Small imaginary wavenumbers, which waters' nearly free turns often give, count as real. The terms include the spin's multiplicity and the symmetry number, which for a complex and its clusters is that of its donors on the nearest ideal polyhedron, halved if it's chiral and its ligand isn't. A linear complex has the whole molecule's, if that is larger. Other forms, conformers and orbital degeneracy aren't counted. Solutes are at 1 mol/L, and water is the pure liquid.", "energies": "Final energies are single points by PySCF, in the def2-TZVPD basis with density fitting, in SMD's continuum of water at 25 °C, with SMD18's radii for Br and I and at least 2 Å for each metal. Elements past Kr have def2's scalar-relativistic core potentials, and there is no other relativity, no spin–orbit coupling and no counterpoise correction. The second continuum is C-PCM, with 1.2 times the van der Waals radii (1.32 Å for H, and at least 2.4 Å for metals) and no surface tensions. The values in a vacuum are on the same structures. There most ions with two or more negative charges don't bind their last electrons, which only the basis holds in. CCSD(T) is a composite estimate of its basis limit in a vacuum, with ωB97M-V's solvation energy added: Hartree–Fock in quadruple zeta, MP2's correlation extrapolated from triple and quadruple zeta (both by PySCF), and Psi4's DLPNO-CCSD(T) less its local MP2 in triple zeta, with its normal cut-offs, but for a tight one on pairs and looser ones on triples. The bases are jun-cc-pV(n+d)Z for H, B to F and Al to Cl, cc-pwCVnZ for the d block, and aug-cc-pwCVnZ less its highest diffuse shell for the heavier p block, with core potentials from Cu on. The d block's outer cores and the heavier p block's d shells are correlated, and other cores are frozen. On 14 small reactions of ours, the local approximation was 0.014 eV (0.6% of their mean size) from canonical CCSD(T) on average, and at most 0.04 eV (3%), and bound every complex a little too weakly.", "water": "With outer waters, a water molecule's chemical potential is the step from (H₂O)₁₂ to (H₂O)₁₃, by the means of about 16 searches of each. Without them, it's that of one molecule in the continuum, at 55.34 mol/L.", "properties": "Charges, spins and Wiberg's bond orders are of ωB97M-V's orbitals in SMD, in intrinsic atomic orbitals that are built on the free atoms' Hartree–Fock orbitals. The frontier levels are that calculation's too, where the lowest empty one is often a diffuse state, and the dipole is about the centre of mass.", "tests": "Of 464 species that were searched again with twice the starts, 13 came out over 14 kJ/mol lower with outer waters, which is 2.5 powers of ten in a constant, and 13 as much higher. The largest fall was 25 kJ/mol. Of 925 searches of outer waters on ions that had several, 1 ended over 25 kJ/mol above their middle one, or the lower of two. Such a stray is left out, but wouldn't be noticed in a complex with a ligand, which nearly always has only one. In 189 reactions with no outer waters, ωB97M-V/def2-QZVPPD was 2.9 kJ/mol from the main method on average (4.2% of their free energies' mean size). In 189 reactions with no outer waters, ωB97M-V by Psi4 was 0.9 kJ/mol from the main method on average (1.3% of their free energies' mean size).", "runs": "The runs below include those on rival forms, whose warnings needn't apply to the forms that are used."}, "doubts": ["Some of these results are doubtful; see the notes after them."], "results": [{"model": "with 12 outer waters", "equation": "[Au(CH₄N₂S)(H₂O)]⁺ + CH₄N₂S ⇌ [Au(CH₄N₂S)₂]⁺ + H₂O", "known_error": "Against 553 binding constants that were measured, or follow from measured constants, ωB97M-V's values with 12 outer waters were 2.5 powers of ten off on average (50% of their mean size), with a mean error of +1.8. The other methods' average misses were: PBE0-D3(BJ) 3.3, r²SCAN-D4 2.9, CCSD(T) 2.5 (on 131). Between like-charged cases that differ only in the ion or the ligand, the 2741 changes were off by 67% of their measured mean size, and 92% of the 1754 of a power of ten or more had the right sign. Within one oxidation state, the 2708 changes were off by 67% of their measured mean size, and 92% of the 1736 of a power of ten or more had the right sign. The check of ωB97M-V, whose marks were 2 powers of ten, 50% and 85%, was missed. For the 270 with a ligand that we class, like this one, as binding by one donor, the mean error was +0.3, with a standard deviation of 1.9. For the 8 with this case's charges, the mean error was +0.3, with a standard deviation of 1.5. Too few have this ion or this ligand to give an error for those.", "scatter": "Independent searches of one solute's outer waters scatter by about 6 kJ/mol, which here is a standard deviation of about 1.5 in the value.", "log₁₀ K of binding": {"ωB97M-V": 10.2, "PBE0-D3(BJ)": 11.9, "r²SCAN-D4": 10.8, "CCSD(T)": 11.2}, "agreement": "The 4 methods agree in sign, and span 1.7, or 17% of ωB97M-V's value. They share the structures and the model of the water, whose errors aren't in that spread."}, {"model": "with no outer waters", "equation": "[Au(CH₄N₂S)(H₂O)]⁺ + CH₄N₂S ⇌ [Au(CH₄N₂S)₂]⁺ + H₂O", "known_error": "Against 553 binding constants that were measured, or follow from measured constants, ωB97M-V's values with no outer waters were 9.3 powers of ten off on average (185% of their mean size), with a mean error of +9.3. The other methods' average misses were: PBE0-D3(BJ) 10.0, r²SCAN-D4 10.1, LC-ωPBE-D3(BJ) 10.4, CCSD(T) 9.1 (on 188). Between like-charged cases that differ only in the ion or the ligand, the 2741 changes were off by 121% of their measured mean size, and 93% of the 1754 of a power of ten or more had the right sign. Within one oxidation state, the 2708 changes were off by 120% of their measured mean size, and 93% of the 1736 of a power of ten or more had the right sign. The check of ωB97M-V, whose marks were 2 powers of ten, 50% and 85%, was missed. For the 270 with a ligand that we class, like this one, as binding by one donor, the mean error was +6.9, with a standard deviation of 5.1. For the 8 with this case's charges, the mean error was +3.2, with a standard deviation of 1.3. Too few have this ion or this ligand to give an error for those.", "log₁₀ K of binding": {"ωB97M-V": 12.9, "PBE0-D3(BJ)": 14.8, "r²SCAN-D4": 14.3, "LC-ωPBE-D3(BJ)": 14.5, "CCSD(T)": 14.0}, "agreement": "The 5 methods agree in sign, and span 1.9, or 15% of ωB97M-V's value. They share the structures and the model of the water, whose errors aren't in that spread.", "in_another_continuum": {"ωB97M-V in C-PCM": 12.7}}], "free_energy's_parts_kJ_per_mol": {"ωB97M-V energy in a vacuum": -136.7, "ωB97M-V SMD solvation": 44.0, "B3LYP-D4 nuclear motion, with spin and symmetry": 19.0, "total with no outer waters": -73.7, "ωB97M-V change to the model with outer waters": 15.7, "total with 12 outer waters": -58.0}, "species": [{"species": "[Au(CH₄N₂S)(H₂O)]⁺", "spin": "singlet", "coordination_number": 2, "shape": "linear", "opposite_each_other": ["H₂O and S of CH₄N₂S"], "bonds_to_the_centre": [{"donor": "S of CH₄N₂S", "B3LYP-D4_lengths_Å": [2.279], "ωB97M-V_bond_orders": [0.6]}, {"donor": "H₂O", "B3LYP-D4_lengths_Å": [2.132], "ωB97M-V_bond_orders": [0.23]}], "ωB97M-V_charges_e": {"Au": 0.45, "CH₄N₂S": 0.39, "H₂O": 0.16}, "most_positive_proton": {"on": "O", "ωB97M-V_charge_e": 0.45, "B3LYP-D4_bond_length_Å": 0.974}, "ωB97M-V_levels_eV": {"highest filled": -9.312, "lowest empty": 0.464}, "ωB97M-V_dipole_D": 5.64, "ωB97M-V_SMD_solvation_energy_kJ_per_mol": -272.6, "CCSD_T1_diagnostic": 0.0146, "B3LYP-D4_zero_point_energy_kJ_per_mol": 229.2, "symmetry_number": 1, "searched": {"relaxations by the learned potential": 264, "constitutions ranked by DFT": 7, "forms that DFT began to relax": 7}, "its_clusters_with_outer_waters": [{"hydrogen_bonds_given_to_the_outer_waters": 5, "hydrogen_bonds_taken_from_them": 1, "ωB97M-V_charge_on_them_e": 0.28, "B3LYP-D4_bonds_to_the_centre_Å": {"S of CH₄N₂S": [2.293], "H₂O": [2.104]}, "ωB97M-V_chemical_potential_less_that_with_no_outer_waters_kJ_per_mol": -2.7}]}, {"species": "CH₄N₂S", "spin": "singlet", "most_positive_proton": {"on": "N", "ωB97M-V_charge_e": 0.351, "B3LYP-D4_bond_length_Å": 1.014}, "ωB97M-V_most_negative_donor's_charge_e": -0.47, "ωB97M-V_levels_eV": {"highest filled": -8.419, "lowest empty": 1.038}, "ωB97M-V_dipole_D": 8.15, "ωB97M-V_SMD_solvation_energy_kJ_per_mol": -62.2, "CCSD_T1_diagnostic": 0.0156, "B3LYP-D4_zero_point_energy_kJ_per_mol": 157.9, "symmetry_number": 2, "searched": {"relaxations by the learned potential": 88, "constitutions ranked by DFT": 1, "forms that DFT began to relax": 2}, "its_clusters_with_outer_waters": [{"hydrogen_bonds_given_to_the_outer_waters": 1, "hydrogen_bonds_taken_from_them": 2, "ωB97M-V_charge_on_them_e": -0.07, "ωB97M-V_chemical_potential_less_that_with_no_outer_waters_kJ_per_mol": 8.3}, {"hydrogen_bonds_given_to_the_outer_waters": 2, "hydrogen_bonds_taken_from_them": 2, "ωB97M-V_charge_on_them_e": -0.05, "ωB97M-V_chemical_potential_less_that_with_no_outer_waters_kJ_per_mol": 14.5}, {"hydrogen_bonds_given_to_the_outer_waters": 3, "hydrogen_bonds_taken_from_them": 3, "ωB97M-V_charge_on_them_e": -0.05, "ωB97M-V_chemical_potential_less_that_with_no_outer_waters_kJ_per_mol": 12.9}]}, {"species": "[Au(CH₄N₂S)₂]⁺", "spin": "singlet", "coordination_number": 2, "shape": "linear", "bonds_to_the_centre": [{"donor": "S of CH₄N₂S", "B3LYP-D4_lengths_Å": [2.333, 2.334], "ωB97M-V_bond_orders": [0.46, 0.46]}], "ωB97M-V_charges_e": {"Au": 0.35, "CH₄N₂S, on average": 0.33}, "most_positive_proton": {"on": "N", "ωB97M-V_charge_e": 0.363, "B3LYP-D4_bond_length_Å": 1.016}, "ωB97M-V_levels_eV": {"highest filled": -9.276, "lowest empty": 0.631}, "ωB97M-V_dipole_D": 10.72, "ωB97M-V_SMD_solvation_energy_kJ_per_mol": -260.0, "CCSD_T1_diagnostic": 0.0149, "B3LYP-D4_zero_point_energy_kJ_per_mol": 326.5, "symmetry_number": 2, "searched": {"relaxations by the learned potential": 352, "constitutions ranked by DFT": 4, "forms that DFT began to relax": 8}, "B3LYP-D4_harmonic_wavenumbers_cm⁻¹": "22 36 46 69 73 137 148 246 263 374 378 387 408 443 451 454 457 470 480 558 567 676 680 704 709 1053 1060 1092 1094 1394 1400 1509 1514 1601 1608 1622 1624 3524 3526 3542 3543 3654 3657 3667 3670", "B3LYP-D4_atoms_Å": "Au 0.000 0.000 0.000; N -4.335 -0.173 1.464; C -3.218 -0.168 0.735; N -3.300 -0.280 -0.587; S -1.711 -0.014 1.587; H -4.298 -0.085 2.475; H -5.249 -0.265 1.025; H -2.461 -0.282 -1.159; H -4.202 -0.365 -1.052; N 3.358 -1.626 -2.647; C 2.337 -1.479 -1.803; N 1.796 -2.554 -1.236; S 1.779 0.139 -1.502; H 3.734 -2.547 -2.864; H 3.789 -0.819 -3.089; H 1.021 -2.461 -0.587; H 2.152 -3.487 -1.437", "its_clusters_with_outer_waters": [{"hydrogen_bonds_given_to_the_outer_waters": 4, "hydrogen_bonds_taken_from_them": 2, "ωB97M-V_charge_on_them_e": 0.12, "B3LYP-D4_bonds_to_the_centre_Å": {"S of CH₄N₂S": [2.333, 2.339]}, "ωB97M-V_chemical_potential_less_that_with_no_outer_waters_kJ_per_mol": 15.9}], "the_first_cluster's_B3LYP-D4_atoms_Å": "Au 0.000 0.000 0.000; N -3.546 -0.597 2.716; C -2.794 -0.403 1.635; N -3.158 -0.964 0.483; S -1.365 0.574 1.810; H -3.255 -0.251 3.625; H -4.428 -1.103 2.656; H -2.691 -0.703 -0.381; H -4.013 -1.542 0.437; N 2.393 -2.762 -2.708; C 1.822 -2.186 -1.658; N 1.614 -2.889 -0.551; S 1.393 -0.494 -1.805; H 2.646 -3.752 -2.642; H 2.490 -2.271 -3.610; H 1.168 -2.472 0.260; H 1.844 -3.889 -0.548; O -3.746 -1.092 -3.080; H -4.048 -1.930 -2.639; H -3.891 -0.391 -2.427; O -4.353 -3.504 -1.977; H -4.679 -3.365 -1.059; H -3.435 -3.846 -1.885; O -1.177 -1.933 -3.370; H -0.557 -1.331 -2.918; H -2.074 -1.520 -3.276; O -0.138 -2.161 -5.892; H -0.229 -3.087 -6.162; H -0.568 -2.110 -5.002; O -1.609 -4.219 -1.883; H -1.367 -3.400 -2.381; H -1.424 -4.020 -0.938; O 2.464 -1.505 -5.286; H 1.552 -1.758 -5.577; H 3.059 -1.939 -5.915; O -1.508 -3.584 0.818; H -1.947 -2.734 0.640; H -0.749 -3.344 1.400; O -3.692 -4.557 2.190; H -2.845 -4.314 1.743; H -3.799 -5.507 2.033; O 0.015 -6.238 -2.715; H -0.374 -7.068 -2.401; H -0.605 -5.527 -2.406; O 2.373 -5.480 -1.574; H 1.545 -5.856 -1.966; H 2.920 -6.240 -1.327; O 0.428 -2.735 2.581; H 1.360 -3.004 2.576; H 0.448 -1.765 2.534; O -5.214 -2.941 0.615; H -4.777 -3.578 1.237; H -6.152 -2.919 0.856"}], "notes_on_the_results": {"doubts": ["CH₄N₂S: In a cluster with outer waters: It has an imaginary wavenumber of 118i cm⁻¹, which was counted as real, so it may not be a minimum."]}, "run_times": ["a search by a learned potential (OrbMol-v2, with a cheap continuum), with single points by B3LYP-D4 in C-PCM water in PySCF, 4 runs (3 to 20 atoms): 18 to 206 s each on 8 vCPUs (AMD EPYC, Intel Xeon).", "relaxation of the likeliest forms by B3LYP-D4 in C-PCM water, in PySCF, 4 runs (12 to 20 atoms): 151 to 419 s each on 8 vCPUs (AMD EPYC, Intel Xeon).", "a search by a learned potential (OrbMol-v2, with a cheap continuum), with single points and forces by B3LYP-D4 in C-PCM water in PySCF, 2 runs (15 to 20 atoms): 149 to 323 s each on 8 vCPUs (AMD EPYC).", "relaxation of the likeliest forms by B3LYP-D4 in C-PCM water, in PySCF, 2 runs (3 to 8 atoms): 17 to 31 s each on 4 vCPUs (AMD EPYC).", "vibrations by B3LYP-D4 in C-PCM water, in PySCF, 3 runs (3 to 12 atoms): 5 to 443 s each on 4 vCPUs (AMD EPYC, Intel Xeon).", "def2-TZVPD single points in PySCF, in four functionals in SMD water, and in ωB97M-V also in C-PCM and a vacuum, 6 runs (3 to 17 atoms): 11 to 551 s each on 4 vCPUs (AMD EPYC, Intel Xeon).", "a search for forms with more bound waters by a learned potential (OrbMol-v2, with a cheap continuum), with single points by B3LYP-D4 in C-PCM water in PySCF, 2 runs (15 to 20 atoms): 45 to 63 s each on 8 vCPUs (AMD EPYC).", "a search of outer waters by a learned potential (OrbMol-v2, with a cheap continuum), 5 runs (44 to 53 atoms): 689 to 928 s each on 32 vCPUs (AMD EPYC).", "relaxation with outer waters by B3LYP-D4 in C-PCM water, in PySCF, 5 runs (44 to 53 atoms): 279 to 1,325 s each on 16 vCPUs (AMD EPYC, Intel Xeon).", "vibrations with outer waters by B3LYP-D4 in C-PCM water, in PySCF, 7 runs (44 to 53 atoms): 1,259 to 3,378 s each on 32 vCPUs (AMD EPYC, Intel Xeon).", "def2-TZVPD single points in PySCF, in three functionals in SMD water, 4 runs (44 to 48 atoms): 556 to 692 s each on 16 vCPUs (AMD EPYC, Intel Xeon).", "vibrations by B3LYP-D4 in C-PCM water, in PySCF (17 atoms): 206 s on 16 vCPUs (AMD EPYC).", "def2-TZVPD single points in PySCF, in three functionals in SMD water (53 atoms): 748 s on 32 vCPUs (AMD EPYC)."]}